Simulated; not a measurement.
{"formula": "Cs2HgCl4", "space_group": "Pnma", "property": "relaxed structure and formation energy", "method": {"name": "r²SCAN+rVV10", "program": "dft", "known_error": "On compounds with a large volume per atom in our tests, it missed measured formation enthalpies by 0.06 eV per atom and volumes by 1.7% on average. Its competing phases and elements may have used one too. Put on one zero, their energies agreed within 0.13 meV per atom in nine of ten, but about one magnetic run in fifty ended in another state."}, "notes": ["A learned potential took the relaxation's first steps, and DFT finished it. No distortion of lower symmetry was looked for, except any that an order of spins or orbitals brings, so the crystal may be unstable against one.", "The values with spin–orbit coupling rest on a further run, with no atom moved. All the others leave it out.", "The hull is built from a list of measured and predicted phases of these elements, in the same method. Most of those were relaxed by a learned potential and then loosely by DFT, which in a few left the potential's cell as it was.", "A label such as Cs1 counts that element's sites, in the structure's order.", "The formation energy is relative to bcc Cs, solid Hg and Cl₂ molecules.", "The gap of a halide in r²SCAN+rVV10 is typically 25 to 35% too narrow, by our tests."], "structure": {"cell": {"a": 9.87, "b": 7.431, "c": 13.136}, "sites": [["Cs", "4c", 0.0187, 0.25, 0.1714], ["Cs", "4c", 0.3848, 0.25, 0.9145], ["Hg", "4c", 0.2877, 0.25, 0.577], ["Cl", "4c", 0.0351, 0.25, 0.9024], ["Cl", "4c", 0.1778, 0.25, 0.4036], ["Cl", "8d", 0.1729, 0.517, 0.6545]], "relaxed_in": "r²SCAN+rVV10", "before_relaxation": {"source": "a calculated one from the Materials Project", "space_group": "Pnma", "cell": {"a": 9.948, "b": 7.573, "c": 13.672}, "sites": [["Cs", "4c", 0.0157, 0.25, 0.1773], ["Cs", "4c", 0.3851, 0.25, 0.9252], ["Hg", "4c", 0.2881, 0.25, 0.5756], ["Cl", "4c", 0.0354, 0.25, 0.9144], ["Cl", "4c", 0.1788, 0.25, 0.4069], ["Cl", "8d", 0.1754, 0.5139, 0.6519]]}}, "values": {"formation_energy_eV_per_atom": -1.728, "energy_above_hull_meV_per_atom": 17, "cohesive_energy_eV_per_atom": 2.81, "band_gap_eV": 3.34, "gap_is_direct": true, "least_direct_gap_eV": 3.34, "density_g_per_cm3": 4.19, "volume_Å3_per_atom": 34.41, "magnetic_order": "none", "formation_energy_with_spin_orbit_eV_per_atom": -1.729, "band_gap_with_spin_orbit_eV": 3.33, "least_direct_gap_with_spin_orbit_eV": 3.33, "dimensions_of_bonding": 3, "is_polar": false, "nearest_neighbours_Å": {"Hg–Cl": 2.46, "Cs–Cl": 3.43}, "neighbours": {"Cs1": "9 Cl at 3.43 to 3.88 Å", "Cs2": "8 Cl at 3.45 to 3.77 Å [3 more Cl at 4.42 to 4.47 Å]", "Hg": "4 Cl (1 at 2.46, 2 at 2.50 and 1 at 2.52 Å) [HgCl₄ tetrahedron, angles 100 to 122°]", "Cl1": "1 Hg at 2.46 Å and 4 Cs (1 at 3.45, 1 at 3.54 and 2 at 3.88 Å)", "Cl2": "1 Hg at 2.52 Å and 5 Cs at 3.43 to 3.77 Å", "Cl3": "1 Hg at 2.50 Å and 4 Cs at 3.44 to 3.64 Å"}, "shortest_distances_of_other_pairs_Å": {"Cs–Hg": 3.98}, "lowest_mixture_of_other_formulas": [{"formula": "Cs3Hg2Cl7", "space_group": "I4/mmm", "share_of_atoms": 0.857, "formation_energy_eV_per_atom": -1.645, "structure_is_from": "Alexandria"}, {"formula": "CsCl", "space_group": "Pm-3m", "share_of_atoms": 0.143, "formation_energy_eV_per_atom": -2.341, "structure_is_from": "the Materials Project"}], "energy_above_that_mixture_meV_per_atom": 16}, "measured": ["Measured: volume 35.76 Å³/atom (295 K, diffraction).", "Measured: volume 35.38 Å³/atom (diffraction)."], "notes_on_the_results": {"notes": ["The crystal lies 17 meV per atom above another structure of this formula, one built by analogy with a form of Cs₂CdCl₄, in space group I4/mmm. That structure has a formation energy of −1.745 eV per atom and 34.4 Å³ per atom, and is listed with 7 atoms in its primitive cell. On its own mesh of k-points, that structure's gap is 2.1 eV in r²SCAN+rVV10.", "No moments survive from a start with parallel spins.", "The band gap is direct, at Γ."]}, "run_times": {"relaxation_and_ground_state": ["The learned potential PET-MAD, first guess at the structure, which DFT may not use (28 atoms): 12 s on 4 vCPUs (AMD EPYC).", "r²SCAN+rVV10 single point, 2 runs (28 atoms): 15 s (12 k-points, spin-polarised) and 19 s (54 k-points) on 16 vCPUs.", "r²SCAN+rVV10 single point (28 atoms, 8 k-points): 33 s on 4 vCPUs (Intel Xeon).", "r²SCAN+rVV10 relaxation (28 atoms, 12 k-points, 6 steps): 36 s on 16 vCPUs (Intel Xeon).", "r²SCAN+rVV10 single point with band energies, 2 runs (28 atoms, 12 k-points): 6 s (bands at 4 k-points) and 36 s (bands at 47 k-points) on 16 vCPUs (AMD EPYC).", "r²SCAN+rVV10+SOC single point with band energies (28 atoms, 8 k-points, bands at 11 k-points): 26 s on 16 vCPUs (Intel Xeon).", "Together these used 40 vCPU-minutes."]}}